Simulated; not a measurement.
{"step": "Ir(acac)(CO)2* → Ir(acac)(CO)* + CO*", "covered_by": "O*, 8 in the cell, or 5.0 a nm²", "abbreviations": {"acac": "acetylacetonate, C5H7O2"}, "face": "Ir(111)", "about": "Part of a network of reactions for the thermal atomic layer deposition of Ir on itself. The slab was cut from the crystal at rev-vdW-DF2's lattice (a = 3.859 Å), and is 11.1 Å thick, with its lowest 67% of atoms held. In rev-vdW-DF2's tests of this slab with Cl, CO and an adatom, a finer k-mesh than the energies' moved an energy of adsorption by up to 0.02 eV (1.0%), a wider cell (where the site was the same) by 0.05 eV (2.3%), and more held layers by 0.06 eV (2.9%), where the percentages are of those energies' mean size.", "method": "Plane-wave PAW DFT in our DFT code. rev-vdW-DF2 made the structures and vibrations, from starts that learned potentials proposed, and r²SCAN+rVV10, optB88-vdW and RPBE are single points on those structures. optB88-vdW is close kin to rev-vdW-DF2, so their agreement shows little. RPBE has no dispersion, so it binds large fragments too weakly, to the slab and to each other. A star marks what is adsorbed. Energies are electronic, with no zero-point energy unless they say so. PET-MAD ran with D3 dispersion. The slab is Ir150, with its lowest 100 atoms held, in a cell of 1.61 nm² by 30 Å, with a dipole correction. Its k-mesh is 2×2 shifted for structures and 3×3 shifted for energies, which are extrapolated from a Gaussian smearing of 0.2 eV. Each energy had a search for lower electronic states. rev-vdW-DF2's also tested for a magnet, and the other methods have spin only where it found one. In a bond or a structure the slab's atoms are marked (s) and the layer's (l), and z is from the slab's highest atom under the layer alone. Atoms count as bonded within 1.22 times the sum of their covalent radii plus 0.1 Å, and hollows of different stacking aren't told apart. Wavenumbers are with the slab held still, so by the reduced mass the stretch of a bond to one of its atoms is too low, by up to about half where that atom is much the lighter. The layer is held still too, so the stretch of a heavy atom's bond to one of its light atoms can be several times too low. The layer's copies are spectators, and whatever the equation names is added to them. Every structure has that same count, which stay whole on the slab but are arranged anew, and its energy is taken against the layer alone, as its own search arranged it, which needn't be the lowest way. What is added can squeeze the spectators into the rest of a small cell, which can cost more than on a wide face at this coverage. Only a metal atom that is added, bare or in a complex, may bond to spectators, and not if one of its ligands is their like. Any other bond to one counts as another species, and so as another step. Whether such a layer would form, or last at a process's temperature, isn't tested here. Each reactant and product is at its lowest found, in a cell of its own with the whole layer. But Ir(acac)(CO)2* was sought by landing the free molecule, so a lower form may lie behind a barrier. A path may pass through such a form, and the values still count from the given one.", "the_layer_alone_in_rev-vdW-DF2": {"copies_by_their_bonds": {"O to 3 Ir": 8}}, "search": "The learned potential PET-MAD began 18 scans and 40 guesses with the bonds half made, tried tops in 80 further arrangements of the spectators, and refined the lowest. DFT tried 3 of its lowest paths, and a lower one may exist. Moves between sites, of the spectators too, are taken to be faster than the step.", "known_errors": ["Against 15 barriers of small molecules on Ru, Rh, Ir and NiAl, derived from measurements (three are those of functionals that match molecular beams, one of them RPBE), the mean absolute error was 0.41 eV (46% of the mean size) in rev-vdW-DF2, 0.50 (55%) in r²SCAN+rVV10, 0.35 (39%) in optB88-vdW and 0.16 (18%) in RPBE. On average rev-vdW-DF2 put the 7 from the gas 0.56 eV (77%) too low, the 5 splittings on the surface 0.29 eV (31%) too low and the 3 recombinations 0.28 eV (22%) too high. In rev-vdW-DF2, 29 differences between them of over 0.2 eV (0.87 on average) were 58% off, and 86% had the right sign. So rev-vdW-DF2 missed our pass mark (0.2 eV and 25%, with differences under 50% off and 85% right in sign). RPBE met it. Trends between faces are barely tested. No measured case had a halogen, a precursor or a large ligand, or was on Mo or a silicide.", "In all 26 whole reactions that were checked against tabulated enthalpies (of metal halides, carbonyls and RuO₄), all four methods put the way from the gaseous precursor to the film too far uphill, by a mean 1.6 to 1.9 eV a molecule (47% to 57% of the mean size). Their spread doesn't show this error, and how it's shared among the steps is unknown.", "That check is of clean faces. Among spectators only two values were checked, water's binding among O on Ru and CO's barrier to burning among O on Rh (with 0.44 of a layer, against the measured 0.5), and the mean absolute error was 0.18 eV (20% of the mean size) in rev-vdW-DF2, 0.33 (37%) in r²SCAN+rVV10, 0.18 (21%) in optB88-vdW and 0.27 (30%) in RPBE. These are too few for a pass.", "A lower arrangement may exist. A fragment that is no step's reactant has seldom had such a start.", "Of 161 random states and tops on covered faces, a search twice as long from another seed found one lower by over 0.1 eV for 29 (18%), by 1.12 eV at most, and only a higher one for 25. It found one for 1 of the 2 that had none.", "In 14 random cases with no spin in the narrower cells, VASP's r²SCAN+rVV10 gave the saddles' heights over their two ends within 0.008 eV of this program's on average (1.0% of their mean size), and 0.04 eV at worst."], "outcome": "The top is a saddle that was converged on DFT's forces, with a negative curvature along its mode. DFT relaxations from its two sides gave the structures before and after it. Those could stop at 0.05 eV/Å, so either may be a shelf and no true minimum.", "top_above_the_reactants_eV": {"covered": {"rev-vdW-DF2": 0.54, "r²SCAN+rVV10": 0.59, "optB88-vdW": 0.51, "RPBE": 0.41, "range": "0.18 eV, 35% of their mean size (0.08 eV without RPBE)"}, "clean": {"rev-vdW-DF2": 0.42, "r²SCAN+rVV10": 0.35, "optB88-vdW": 0.45, "RPBE": 0.79}}, "top_above_the_free_molecule_eV": {"covered": {"rev-vdW-DF2": -1.95, "r²SCAN+rVV10": -2.53, "optB88-vdW": -2.02, "RPBE": 0.11, "range": "2.64 eV, 160% of their mean size (0.58 eV without RPBE)", "signs": "differ, but only by RPBE's"}, "clean": {"rev-vdW-DF2": -2.57, "r²SCAN+rVV10": -3.22, "optB88-vdW": -2.55, "RPBE": -0.18}}, "rise_of_the_top_from_the_clean_face_eV": {"rev-vdW-DF2": 0.62, "r²SCAN+rVV10": 0.69, "optB88-vdW": 0.54, "RPBE": 0.29, "range": "0.40 eV, 75% of their mean size (0.15 eV without RPBE)", "signs": "agree"}, "entrance": "PET-MAD pressed the molecule through the layer onto the slab and lifted it off in several ways, and DFT relaxed only the highest point of the lowest one or two, with the height of its centre held and springs that keep its bonds from stretching far, which can raise it. A point whose layer then moved by over 0.8 Å is passed over, so the easiest way in may be lower. It lay 3.3 Å from the slab, and at -0.77 eV against the free molecule in rev-vdW-DF2. So no clear barrier over the gas was seen, but the potential may hide one further in.", "rates": {"about": "By transition-state theory, at kT/h over the highest in free energy of the top and the two sides, with no tunnelling, diffusion or count of equivalent paths. Where two fragments meet, a constant is per site, and is to be multiplied by both coverages. The adsorbate's atoms vibrate harmonically on a rigid slab, with imaginary modes and those under 50 cm⁻¹ raised to that, which understates the entropy of what is loosely bound. They leave out the layer's own vibrations and the entropy of its arrangements. The products apart have no energy here, so no rise to them is counted.", "°C": [200, 300, 400], "forward": {"rev-vdW-DF2_zero_point_change_to_the_top_eV": -0.02, "rev-vdW-DF2_prefactor_over_the_top_at_300_°C_per_s": "7.1e+12", "log10_rate_constant_per_s": {"rev-vdW-DF2": [7.2, 8.2, 9.0], "r²SCAN+rVV10": [6.8, 7.8, 8.6], "optB88-vdW": [7.5, 8.5, 9.2], "RPBE": [8.6, 9.4, 9.9], "range": [1.8, 1.6, 1.3], "range_without_RPBE": [0.7, 0.7, 0.6]}}, "from_the_gas": {"about": "Of an ideal gas that is trapped at every collision, and then either leaves or takes this step, on 15 sites a nm². It assumes a free way to where the path begins, which may be a ready hole in the layer, so the real chance may be orders of magnitude lower.", "collisions_per_site_and_s_at_10_Pa": [4300.0, 3900.0, 3600.0], "log10_chance_per_collision_if_the_way_in_is_free": {"rev-vdW-DF2": [0.0, 0.0, 0.0], "r²SCAN+rVV10": [0.0, 0.0, 0.0], "optB88-vdW": [0.0, 0.0, 0.0], "RPBE": [-7.4, -7.0, -6.8], "range": [7.4, 7.0, 6.8], "range_without_RPBE": [0.0, 0.0, 0.0]}}}, "in_rev-vdW-DF2": {"apart": {"Ir(acac)(CO)2*": "Ir to 3 Ir; C to 1 Ir (×2)"}, "along_the_path": {"before": {"eV_against_the_top_on_the_structures_mesh": -0.52, "parting_Ir1–C16_Å": 2.06, "bonded": "Ir to 3 Ir; C to 1 Ir (×2)"}, "top": {"eV_against_the_top_on_the_structures_mesh": 0.0, "parting_Ir1–C16_Å": 3.0, "bonded": "Ir to 3 Ir; C to 1 Ir (×2)"}, "after": {"eV_against_the_top_on_the_structures_mesh": -0.45, "parting_Ir1–C16_Å": 3.56, "bonded": "Ir to 3 Ir; C to 1 Ir (×2)"}}, "at_the_top": {"bonds_to_the_slab_Å": {"Ir1–Ir(s)": [2.54, 2.67, 2.92], "C16–Ir(s)": [1.85], "C18–Ir(s)": [2.03]}, "own_bonds_Å": {"C2–C6": 1.5, "Ir1–O7": 2.02, "C6–O7": 1.3, "C6–C8": 1.4, "C8–C10": 1.4, "C10–C11": 1.5, "Ir1–O15": 2.0, "C10–O15": 1.3, "C16–O17": 1.16, "Ir1–C18": 1.97, "C18–O19": 1.18}, "bader_charge_e": 0.05, "bader_charges_e": {"Ir1": 0.7, "C2": 0.02, "C6": 0.7, "O7": -1.01, "C8": -0.01, "C10": 0.7, "C11": 0.02, "O15": -1.05, "C16": 0.96, "O17": -1.08, "C18": 0.82, "O19": -1.06}, "work_function_eV": {"the_layer_alone": 6.11, "with_it": 5.24}, "wavenumbers_cm-1": "42i 38 47 55 60 70 76 87 98 102 129 141 158 170 225 241 254 278 408 414 428 450 452 472 488 501 525 607 634 684 791 930 936 996 1003 1010 1015 1168 1267 1333 1343 1345 1395 1410 1424 1425 1494 1520 1807 1989 2916 2935 3004 3017 3062 3063 3121", "to_the_nearest_spectators_Å": ["H3–O(l) 2.67", "H12–O(l) 3.01", "C16–O(l) 3.04"], "structure_Å": "Ir1 0.00 0.00 2.05; C2 -0.41 3.71 4.14; H3 -0.57 4.37 3.27; H4 -1.04 4.06 4.97; H5 0.65 3.77 4.41; C6 -0.76 2.31 3.73; O7 0.20 1.69 3.13; C8 -2.05 1.80 3.96; H9 -2.76 2.45 4.45; C10 -2.46 0.51 3.62; C11 -3.85 0.03 3.92; H12 -4.42 0.04 2.97; H13 -4.36 0.67 4.64; H14 -3.82 -1.01 4.26; O15 -1.73 -0.36 3.00; C16 0.24 -2.99 2.03; O17 0.24 -3.26 3.15; C18 1.95 -0.28 2.03; O19 2.78 -0.37 2.87; Ir(s) -1.17 -0.37 -0.18; Ir(s) 1.71 -0.34 0.02; Ir(s) 0.24 1.94 -0.12; Ir(s) 0.22 -2.70 0.20; O(l) -1.14 6.00 1.23; O(l) -6.56 1.27 1.24; O(l) 0.35 -5.92 1.24"}}, "run_times": ["a search for a fragment's layers with the learned potential PET-MAD (179 atoms): 2,130 s on 16 vCPUs (AMD EPYC).", "anneals by molecular dynamics, and relaxations with a learned potential, and not DFT (158 atoms): 141 s on one shared H100.", "relaxations with a learned potential, and not DFT (158 atoms): 1 s on one shared H100.", "rev-vdW-DF2 relaxation of a slab in our DFT code, 4 runs (158 atoms): 162 to 243 s each on 16 vCPUs (AMD EPYC).", "a run of our DFT code that needed more memory, 3 runs (158 to 177 atoms): 214 to 546 s each on 16 vCPUs (AMD EPYC, Intel Xeon).", "rev-vdW-DF2 single point on a slab in our DFT code, with a search for lower electronic states, 3 runs (158 to 177 atoms): 683 to 2,696 s each on 32 vCPUs (AMD EPYC, Intel Xeon).", "a search for a fragment's poses with the learned potential PET-MAD (169 atoms): 3,458 s on 16 vCPUs (AMD EPYC).", "a search for a step's saddles with the learned potential PET-MAD, 2 runs (169 to 177 atoms): 2,086 to 3,576 s each on 16 vCPUs (AMD EPYC, Intel Xeon).", "a search for a fragment's poses among spectators with the learned potential PET-MAD (177 atoms): 1,438 s on 16 vCPUs (AMD EPYC).", "rev-vdW-DF2 search for a saddle and its ends in our DFT code, with the learned potential PET-MAD choosing the steps (177 atoms): 6,775 s on 16 vCPUs (Intel Xeon).", "r²SCAN+rVV10 single point on a slab in our DFT code, with a search for lower electronic states, 2 runs (158 to 177 atoms): 910 to 1,325 s each on 16 vCPUs (AMD EPYC, Intel Xeon).", "optB88-vdW single point on a slab in our DFT code, with a search for lower electronic states, 2 runs (158 to 177 atoms): 300 to 325 s each on 16 vCPUs (AMD EPYC).", "RPBE single point on a slab in our DFT code, with a search for lower electronic states, 2 runs (158 to 177 atoms): 229 to 423 s each on 16 vCPUs (AMD EPYC, Intel Xeon).", "rev-vdW-DF2 single point on a slab in our DFT code, with a search for lower electronic states (158 atoms): 134 s on 16 vCPUs (AMD EPYC).", "rev-vdW-DF2 force constants of an adsorbate by finite differences in our DFT code, 4 runs (177 atoms): 1,248 to 3,461 s each on 16 vCPUs (AMD EPYC, Intel Xeon)."]}